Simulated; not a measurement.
{"formula": "MgGaRhO4", "space_group": "P4_122", "property": "orbital make-up of the electronic states", "method": {"name": "r²SCAN, with Löwdin's projections of the states", "program": "our DFT code", "known_error": "In our tests on 61 crystals, our DFT code and VASP agreed within 0.05 eV on a centre and 1 point on a share nine times in ten, but another choice of orbitals often changes a share by 10 to 60% of itself, and typically moves a centre by 0.1 eV, or by 0.3 for an early metal's d and 0.7 for a metal's p."}, "notes": ["Our DFT code projects the states on free atoms' orbitals, made orthogonal by Löwdin's method, and our own script averages over energy, so counts and shares are approximate.", "A shell's centre is the mean energy of the middle 80% of its filled states, over all its element's atoms, and its marks are the means around their 10% and 90% points. Its count includes its share of the bonds, so a formally empty shell has one too.", "What a shell has below the lowest energy that is counted, as in the 2s bands of N, O and F, is left out, so its count can be short.", "Energies are from the valence-band top, and states are counted down to −12 eV, or −17 for Ga 4s. A shell may have gaps between its marks, so its centre is a mean and needn't be a level. Weight in a distant band can pull a mark far out, and the centre too.", "The shares of the highest filled and the lowest empty state are means over any states that are degenerate with them. Those within 0.3 eV can differ, since a flatter band nearby can outweigh that state.", "The rest of the states lies in shells that aren't named, such as most elements' outer s, or in no orbital, as between the atoms. Most metals' empty p shells aren't projected on, so their neighbours' counts and shares take in part of that weight.", "The remaining notes are on the crystal's structure and ground state.", "In our tests on compounds of Rh, Ir, Pd, Pt or Au with oxygen or a halogen, the gap in r²SCAN was typically 30 to 50% narrower than HSE06's, which may itself be too wide."], "caution": "The crystal's structure or ground state is in some doubt; see the notes after the results.", "structure": {"cell": {"a": 5.971, "c": 8.437}, "sites": [["Mg", "4c", 0.2539, 0.2539, 0.375], ["Ga", "4a", 0, 0.2421, 0], ["Rh", "4b", 0.5, 0.2419, 0], ["O", "8d", 0.0144, 0.2426, 0.7632], ["O", "8d", 0.2429, 0.47, 0.992]], "relaxed_in": "r²SCAN", "starting_structure": "a calculated one from the Open Quantum Materials Database"}, "values": {"filled_shells": {"Ga 4s": {"electrons_per_atom": 0.5, "centre_eV": -6.76, "lower_mark_eV": -7.7, "upper_mark_eV": -1.9}, "Ga 4p": {"electrons_per_atom": 0.7, "centre_eV": -5.39, "lower_mark_eV": -6.5, "upper_mark_eV": -2.9}, "Rh 4d": {"electrons_per_atom": 7.3, "centre_eV": -2.06, "lower_mark_eV": -6.1, "upper_mark_eV": -0.2}, "O 2p": {"electrons_per_atom": 5.0, "centre_eV": -4.19, "lower_mark_eV": -6.6, "upper_mark_eV": -2.0}}, "shares_within_0.3_eV_of_the_valence_band_top_percent": {"Rh 4d": 77, "O 2p": 21, "Ga 4p": 1, "the rest": 1}, "shares_within_0.3_eV_of_the_conduction_band_bottom_percent": {"Rh 4d": 57, "O 2p": 23, "Ga 4p": 4, "the rest": 15}, "shares_of_the_highest_filled_state_percent": {"Rh 4d": 74, "O 2p": 23, "Ga 4p": 2, "the rest": 1}, "shares_of_the_lowest_empty_state_percent": {"Rh 4d": 56, "O 2p": 22, "Ga 4p": 5, "the rest": 17}}, "ground_state": {"method": "r²SCAN", "program": "our DFT code", "energy_above_hull_meV_per_atom": 9, "magnetic_order": "none"}, "notes_on_the_results": {"notes": ["The remaining notes are on the crystal's structure and ground state.", "The crystal lies 9 meV per atom above another structure of this formula, one from OQMD in space group P4_122 too but with its atoms arranged differently."]}, "run_times": {"this_property": ["Our DFT code, r²SCAN single point with density of states (28 atoms, 75 k-points, 700-point k-mesh for the density of states): 40 s on 16 vCPUs (AMD EPYC)."]}}